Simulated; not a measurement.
{"step": "cyclo[C(CH2CH3)CH2CHCHCHCH]* → PhEt* + H*", "abbreviations": {"PhEt": "ethylbenzene, C8H10"}, "face": "Mo(111)", "about": "Part of a network of reactions for the thermal atomic layer deposition of Mo on itself. The slab was cut from the crystal at rev-vdW-DF2's lattice (a = 3.149 Å), and is 9.7 Å thick, with its lowest 50% of atoms held. In rev-vdW-DF2 its surface energy is 8% above that of the lowest face that was tried, (110). In rev-vdW-DF2's tests of this slab with Cl, CO and an adatom, a finer k-mesh than the energies' moved an energy of adsorption by up to 0.03 eV (1.5%), a wider cell (where the site was the same) by 0.010 eV (0.6%), and more held layers by 0.06 eV (3.7%), where the percentages are of those energies' mean size.", "method": "Plane-wave PAW DFT in our DFT code. rev-vdW-DF2 made the structures and vibrations, from starts that learned potentials proposed, and r²SCAN+rVV10, optB88-vdW and RPBE are single points on those structures. optB88-vdW is close kin to rev-vdW-DF2, so their agreement shows little, and RPBE has no dispersion, so it binds large fragments too weakly. A star marks what is adsorbed. Each fragment is alone in its cell on a clean face, where a film that grows is crowded and rough. Energies are electronic, with no zero-point energy unless they say so. The slab is Mo84, with its lowest 42 atoms held, in a cell of 1.20 nm² by 27.5 Å, with a dipole correction. Its k-mesh is 2×2 shifted for structures and 3×3 shifted for energies, which are extrapolated from a Gaussian smearing of 0.2 eV. Each energy had a search for lower electronic states. rev-vdW-DF2's also tested for a magnet, and the other methods have spin only where it found one. Wavenumbers are with the slab held still, so by the reduced mass the stretch of a bond to one of its atoms is too low, by up to about half where that atom is much the lighter. Reactants and products are each at their lowest found, and apart, from runs that aren't among those timed here. Atoms count as bonded within 1.22 times the sum of their covalent radii plus 0.1 Å, and hollows of different stacking aren't told apart.", "search": "The learned potential PET-MAD began 18 scans and 40 guesses with the bonds half made, and refined the lowest, which it also tried at 24 other places. Another learned potential climbed from 32 copies of the lowest tops. DFT tried 4 of the lowest paths, and a lower one may exist. Moves between sites and conformers are taken to be faster than the step. One calculator jumped between all these structures, which is the likely cause of any warning on its trajectory's energy.", "known_errors": ["Against 15 barriers of small molecules on Ru, Rh, Ir and NiAl, derived from measurements (three are those of functionals that match molecular beams, one of them RPBE), the mean absolute error was 0.41 eV (46% of the mean size) in rev-vdW-DF2, 0.50 (55%) in r²SCAN+rVV10, 0.35 (39%) in optB88-vdW and 0.16 (18%) in RPBE. On average rev-vdW-DF2 put the 7 from the gas 0.56 eV (77%) too low, the 5 splittings on the surface 0.29 eV (31%) too low and the 3 recombinations 0.28 eV (22%) too high. In rev-vdW-DF2, 29 differences between them of over 0.2 eV (0.87 on average) were 58% off, and 86% had the right sign. So rev-vdW-DF2 missed our pass mark (0.2 eV and 25%, with differences under 50% off and 85% right in sign). RPBE met it. Trends between faces are barely tested. No measured case had a halogen, a precursor or a large ligand, or was on Mo or a silicide.", "A random 162 steps were searched again on PET-MAD alone, about three times as hard and from another seed. In rev-vdW-DF2 its top was over 0.1 eV lower (about 14% of a typical barrier) in 24, and that much higher in 11. Only 10 of the lower ones were converged saddles that lead to the products, and those were at most 0.5 eV lower.", "As a test of the program alone, VASP made r²SCAN+rVV10 single points on the same structures for 1099 steps of smaller fragments without spin. Its barriers differed from our DFT code's by a mean 0.004 eV (0.6% of their mean size), and by at most 0.03."], "outcome": "The top is a saddle that was converged on DFT's forces, with a negative curvature along its mode. DFT relaxations from its two sides gave the structures before and after it. Those could stop at 0.05 eV/Å, so either may be a shelf and no true minimum.", "top_above_the_reactants_eV": {"rev-vdW-DF2": 0.32, "r²SCAN+rVV10": 0.25, "optB88-vdW": 0.39, "RPBE": 0.49, "range": "0.24 eV, 66% of their mean size (0.14 eV without RPBE)"}, "reaction_energy_eV": {"rev-vdW-DF2": -0.51, "r²SCAN+rVV10": -0.67, "optB88-vdW": -0.45, "RPBE": -0.31, "range": "0.36 eV, 74% of their mean size (0.22 eV without RPBE)", "signs": "agree"}, "rates": {"about": "By transition-state theory, at kT/h over the highest in free energy of the top and the two sides, with no tunnelling, diffusion or count of equivalent paths. Where two fragments meet, a constant is per site, and is to be multiplied by both coverages. The adsorbate's atoms vibrate harmonically on a rigid slab, with imaginary modes and those under 50 cm⁻¹ raised to that, which understates the entropy of what is loosely bound.", "°C": [200, 300, 400], "forward": {"rev-vdW-DF2_zero_point_change_to_the_top_eV": -0.16, "rev-vdW-DF2_prefactor_over_the_top_at_300_°C_per_s": "4.0e+12", "log10_rate_constant_per_s": {"rev-vdW-DF2": [10.9, 11.2, 11.5], "r²SCAN+rVV10": [11.6, 11.8, 12.0], "optB88-vdW": [10.1, 10.6, 11.0], "RPBE": [9.0, 9.7, 10.2], "range": [2.6, 2.1, 1.8], "range_without_RPBE": [1.5, 1.2, 1.0]}}, "backward": {"rev-vdW-DF2_zero_point_change_to_the_top_eV": 0.02, "rev-vdW-DF2_prefactor_over_the_top_at_300_°C_per_s": "5.0e+12", "log10_rate_constant_per_s": {"rev-vdW-DF2": [3.6, 5.2, 6.3], "r²SCAN+rVV10": [2.6, 4.4, 5.6], "optB88-vdW": [3.5, 5.1, 6.2], "RPBE": [3.9, 5.4, 6.5], "range": [1.3, 1.0, 0.9], "range_without_RPBE": [1.0, 0.8, 0.7]}}}, "in_rev-vdW-DF2": {"apart": {"cyclo[C(CH2CH3)CH2CHCHCHCH]*": "C to 1 Mo (×5); H to 1 Mo (×2); C to 2 Mo", "PhEt*": "C to 1 Mo (×7); H to 1 Mo", "H*": "H to 2 Mo"}, "along_the_path": {"before": {"eV_against_the_top_on_the_structures_mesh": -0.2, "parting_C17–H19_Å": 1.16, "bonded": "C to 1 Mo (×6); H to 1 Mo (×2); C to 2 Mo"}, "top": {"eV_against_the_top_on_the_structures_mesh": 0.0, "parting_C17–H19_Å": 1.54, "bonded": "C to 1 Mo (×7); H to 1 Mo; H to 2 Mo"}, "after": {"eV_against_the_top_on_the_structures_mesh": -0.7, "parting_C17–H19_Å": 2.83, "bonded": "C to 1 Mo (×7); H to 1 Mo; H to 3 Mo"}}, "at_the_top": {"bonds_to_the_slab_Å": {"C5–Mo(s)": [2.59], "H6–Mo(s)": [2.08], "C8–Mo(s)": [2.24], "C9–Mo(s)": [2.44], "C11–Mo(s)": [2.3], "C13–Mo(s)": [2.35], "C15–Mo(s)": [2.32], "C17–Mo(s)": [2.51], "H19–Mo(s)": [1.87, 2.04]}, "own_bonds_Å": {"C1–C5": 1.52, "C5–H6": 1.16, "C5–C8": 1.52, "C8–C9": 1.45, "C9–C11": 1.44, "C11–C13": 1.44, "C13–C15": 1.48, "C8–C17": 1.49, "C15–C17": 1.46}, "bader_charge_e": -1.18, "bader_charges_e": {"C1": 0.03, "C5": -0.0, "C8": -0.17, "C9": -0.19, "C11": -0.2, "C13": -0.21, "C15": -0.21, "C17": -0.07}, "work_function_eV": {"clean": 4.27, "with_it": 3.52}, "d_band_centre_of_the_bonded_atoms_when_clean_eV": -0.12, "largest_move_of_a_slab_atom_Å": 0.15, "wavenumbers_cm-1": "828i 91 99 126 146 164 204 239 246 257 294 393 434 455 495 543 569 638 653 703 725 752 782 834 871 926 953 966 1047 1048 1100 1122 1134 1158 1231 1242 1279 1303 1317 1334 1338 1371 1388 1411 1430 1462 1502 2296 2854 2909 2973 2977 2983 2996 3004 3017 3020", "structure_Å": "C1 0.00 0.00 3.01; H2 -0.29 0.73 2.22; H3 -0.89 -0.60 3.24; H4 0.28 0.57 3.91; C5 1.14 -0.89 2.53; H6 0.67 -1.62 1.77; H7 1.44 -1.58 3.34; C8 2.36 -0.19 1.95; C9 3.56 -1.01 1.90; H10 3.50 -2.01 2.35; C11 4.87 -0.42 1.88; H12 5.67 -1.00 2.35; C13 5.04 1.01 1.80; H14 5.93 1.42 2.28; C15 3.85 1.88 1.86; H16 4.00 2.82 2.41; C17 2.53 1.29 2.05; H18 1.95 1.75 2.85; H19 1.48 1.84 1.07; Mo(s) 1.92 -1.41 0.12; Mo(s) 6.16 -0.02 0.01; Mo(s) 2.70 2.84 0.09; Mo(s) 1.06 0.94 -0.71"}}, "run_times": ["a search for a fragment's poses with the learned potential PET-MAD (103 atoms): 1,314 s on 16 vCPUs (Intel Xeon).", "a search for a step's saddles with the learned potential PET-MAD (103 atoms): 458 s on 16 vCPUs (Intel Xeon).", "rev-vdW-DF2 search for a saddle and its ends in our DFT code, with the learned potential PET-MAD choosing the steps, 2 runs (103 atoms): 835 to 2,330 s each on 16 vCPUs (AMD EPYC, Intel Xeon).", "rev-vdW-DF2 relaxation of a slab in our DFT code (84 atoms): 71 s on 16 vCPUs (Intel Xeon).", "rev-vdW-DF2 single point on a slab in our DFT code, with a search for lower electronic states, 3 runs (84 to 103 atoms): 73 to 595 s each on 16 vCPUs (AMD EPYC, Intel Xeon).", "r²SCAN+rVV10 single point on a slab in our DFT code, with a search for lower electronic states, 2 runs (84 to 103 atoms): 220 to 268 s each on 16 vCPUs (AMD EPYC).", "optB88-vdW single point on a slab in our DFT code, with a search for lower electronic states, 2 runs (84 to 103 atoms): 70 to 263 s each on 16 vCPUs (AMD EPYC, Intel Xeon).", "RPBE single point on a slab in our DFT code, with a search for lower electronic states, 2 runs (84 to 103 atoms): 80 to 93 s each on 16 vCPUs (AMD EPYC).", "searches for saddles and their ends with a learned potential, and not DFT (103 atoms): 21 s on one shared H100.", "rev-vdW-DF2 force constants of an adsorbate by finite differences in our DFT code, 4 runs (103 atoms): 385 to 1,690 s each on 16 vCPUs (AMD EPYC, Intel Xeon)."]}